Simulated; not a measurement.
{"step": "Al(C2H5)3* + CuCl* → Al(C2H5)3Cl* + Cu*", "face": "θ-CuAl₂(001)", "about": "Part of a network of reactions for the thermal atomic layer deposition of CuAl2 on itself. The slab was cut from the crystal at rev-vdW-DF2's lattice (a = 6.044, c = 4.870 Å), and is 7.1 Å thick, with its lowest 55% of atoms held and Al outermost. In rev-vdW-DF2 it had the lowest surface energy of 29 endings of 9 low-index faces that aren't polar, each in its smallest cell, at chemical potentials midway between those of the film's equilibria with its two neighbouring solids. In rev-vdW-DF2's tests of this slab with Cl, CO and an adatom, a finer k-mesh than the energies' moved an energy of adsorption by up to 0.07 eV (5.8%), a wider cell (where the site was the same) by 0.02 eV (1.8%), and more held layers by 0.10 eV (8.0%), where the percentages are of those energies' mean size. The film is taken to be this form of the crystal, though it may grow in another, or be amorphous.", "method": "Plane-wave PAW DFT in our DFT code. rev-vdW-DF2 made the structures and vibrations, from starts that learned potentials proposed, and r²SCAN+rVV10, optB88-vdW and RPBE are single points on those structures. optB88-vdW is close kin to rev-vdW-DF2, so their agreement shows little, and RPBE has no dispersion, so it binds large fragments too weakly. A star marks what is adsorbed. Each fragment is alone in its cell on a clean face, where a film that grows is crowded and rough. Energies are electronic, with no zero-point energy unless they say so. The slab is Al64Cu24, with its lowest 48 atoms held, in a cell of 1.46 nm² by 25 Å, with a dipole correction. Its k-mesh is 3×3 for structures and 3×3 for energies, which are extrapolated from a Gaussian smearing of 0.2 eV. Each energy had a search for lower electronic states. rev-vdW-DF2's also tested for a magnet, and the other methods have spin only where it found one. Wavenumbers are with the slab held still, so by the reduced mass the stretch of a bond to one of its atoms is too low, by up to about half where that atom is much the lighter. Reactants and products are each at their lowest found, and apart, from runs that aren't among those timed here. For a metal complex that any cycle doses, a whole silane, H2, O2, O3 and N2O, that is only among the forms in which it lands from the gas. Atoms count as bonded within 1.22 times the sum of their covalent radii plus 0.1 Å, and hollows of different stacking aren't told apart.", "search": "The learned potential PET-MAD began 18 scans and 40 guesses with the bonds half made, and refined the lowest, which it also tried at 24 other places. Another learned potential climbed from 32 copies of the lowest tops. DFT tried 3 of the lowest paths, and a lower one may exist. Moves between sites and conformers are taken to be faster than the step. One calculator jumped between all these structures, which is the likely cause of any warning on its trajectory's energy.", "known_errors": ["Against 15 barriers of small molecules on Ru, Rh, Ir and NiAl, derived from measurements (three are those of functionals that match molecular beams, one of them RPBE), the mean absolute error was 0.41 eV (46% of the mean size) in rev-vdW-DF2, 0.50 (55%) in r²SCAN+rVV10, 0.35 (39%) in optB88-vdW and 0.16 (18%) in RPBE. On average rev-vdW-DF2 put the 7 from the gas 0.56 eV (77%) too low, the 5 splittings on the surface 0.29 eV (31%) too low and the 3 recombinations 0.28 eV (22%) too high. In rev-vdW-DF2, 29 differences between them of over 0.2 eV (0.87 on average) were 58% off, and 86% had the right sign. So rev-vdW-DF2 missed our pass mark (0.2 eV and 25%, with differences under 50% off and 85% right in sign). RPBE met it. Trends between faces are barely tested. No measured case had a halogen, a precursor or a large ligand, or was on Mo or a silicide.", "In all 26 whole reactions that were checked against tabulated enthalpies (of metal halides, carbonyls and RuO₄), all four methods put the way from the gaseous precursor to the film too far uphill, by a mean 1.6 to 1.9 eV a molecule (47% to 57% of the mean size). Their spread doesn't show this error, and how it's shared among the steps is unknown.", "A random 162 steps were searched again on PET-MAD alone, about three times as hard and from another seed. In rev-vdW-DF2 its top was over 0.1 eV lower (about 14% of a typical barrier) in 24, and that much higher in 11. Only 10 of the lower ones were converged saddles that lead to the products, and those were at most 0.5 eV lower.", "As a test of the program alone, VASP made r²SCAN+rVV10 single points on the same structures for 1099 steps of smaller fragments without spin. Its barriers differed from our DFT code's by a mean 0.004 eV (0.6% of their mean size), and by at most 0.03."], "outcome": "The top is a saddle that was converged on DFT's forces, with a negative curvature along its mode. DFT relaxations from its two sides gave the structures before and after it. Those could stop at 0.05 eV/Å, so either may be a shelf and no true minimum.", "top_above_the_reactants_eV": {"rev-vdW-DF2": 0.45, "r²SCAN+rVV10": 0.59, "optB88-vdW": 0.43, "RPBE": 0.58, "range": "0.16 eV, 31% of their mean size (0.16 eV without RPBE)"}, "reaction_energy_eV": {"rev-vdW-DF2": 0.08, "r²SCAN+rVV10": 0.03, "optB88-vdW": -0.02, "RPBE": -0.02, "range": "0.10 eV, of values near zero (0.10 eV without RPBE)", "signs": "too near zero to tell"}, "rates": {"about": "By transition-state theory, at kT/h over the highest in free energy of the top and the two sides, with no tunnelling, diffusion or count of equivalent paths. Where two fragments meet, a constant is per site, and is to be multiplied by both coverages. The adsorbate's atoms vibrate harmonically on a rigid slab, with imaginary modes and those under 50 cm⁻¹ raised to that, which understates the entropy of what is loosely bound.", "°C": [200, 300, 400], "forward": {"rev-vdW-DF2_zero_point_change_to_the_top_eV": 0.02, "rev-vdW-DF2_prefactor_over_the_top_at_300_°C_per_s": "5.8e+11", "log10_rate_constant_per_s": {"rev-vdW-DF2": [6.7, 7.6, 8.2], "r²SCAN+rVV10": [5.3, 6.4, 7.2], "optB88-vdW": [6.9, 7.8, 8.4], "RPBE": [5.3, 6.5, 7.2], "range": [1.6, 1.4, 1.2], "range_without_RPBE": [1.6, 1.4, 1.2]}}, "backward": {"rev-vdW-DF2_zero_point_change_to_the_top_eV": 0.01, "rev-vdW-DF2_prefactor_over_the_top_at_300_°C_per_s": "3.8e+11", "log10_rate_constant_per_s": {"rev-vdW-DF2": [7.6, 8.3, 8.8], "r²SCAN+rVV10": [5.6, 6.6, 7.4], "optB88-vdW": [6.7, 7.5, 8.2], "RPBE": [5.1, 6.2, 7.0], "range": [2.5, 2.1, 1.8], "range_without_RPBE": [2.0, 1.7, 1.4]}}}, "in_rev-vdW-DF2": {"apart": {"Al(C2H5)3*": "Al to 2 Al; C to 1 Al", "CuCl*": "Cu to 4 Al and 1 Cu; Cl to 1 Al", "Al(C2H5)3Cl*": "Cl to 1 Al", "Cu*": "Cu to 4 Al and 2 Cu"}, "along_the_path": {"before": {"eV_against_the_top_on_the_structures_mesh": -0.47, "parting_Cu23–Cl24_Å": 2.33, "forming_Al1–Cl24_Å": 5.61, "bonded": "Al to 3 Al; C to 1 Al; Cu to 4 Al and 1 Cu; Cl to 1 Al"}, "top": {"eV_against_the_top_on_the_structures_mesh": 0.0, "parting_Cu23–Cl24_Å": 3.48, "forming_Al1–Cl24_Å": 3.98, "bonded": "Al to 3 Al; C to 1 Al; Cu to 4 Al and 1 Cu; Cl to 2 Al"}, "after": {"eV_against_the_top_on_the_structures_mesh": -0.57, "parting_Cu23–Cl24_Å": 4.42, "forming_Al1–Cl24_Å": 2.33, "bonded": "Al to 2 Al; C to 1 Al; Cu to 4 Al and 1 Cu; Cl to 1 Al"}}, "at_the_top": {"bonds_to_the_slab_Å": {"Al1–Al(s)": [2.78, 2.83, 2.88], "C2–Al(s)": [2.21], "Cu23–Cu(s)": [2.38], "Cu23–Al(s)": [2.48, 2.5, 2.57, 2.58], "Cl24–Al(s)": [2.44, 2.52]}, "own_bonds_Å": {"Al1–C2": 2.2, "C2–C5": 1.53, "Al1–C9": 2.0, "C9–C12": 1.53, "Al1–C16": 2.02, "C16–C19": 1.53}, "bader_charge_e": -2.15, "bader_charges_e": {"Al1": 1.85, "C2": -0.82, "C5": 0.02, "C9": -0.65, "C12": 0.03, "C16": -0.65, "C19": 0.03, "Cu23": -0.87, "Cl24": -0.85}, "work_function_eV": {"clean": 4.06, "with_it": 4.03}, "d_band_centre_of_the_bonded_atoms_when_clean_eV": -3.8, "largest_move_of_a_slab_atom_Å": 0.47, "wavenumbers_cm-1": "25i 55 62 70 74 79 92 107 111 116 118 128 134 142 161 172 181 196 205 220 252 259 270 305 389 495 533 543 593 616 879 881 901 937 943 956 980 986 990 1164 1164 1180 1190 1203 1212 1353 1356 1360 1380 1383 1391 1427 1437 1437 1438 1448 1450 2830 2871 2891 2900 2904 2911 2916 2921 2935 2952 2959 2962 2975 2990 3009", "structure_Å": "Al1 0.00 0.00 2.33; C2 1.64 1.44 2.60; H3 1.61 2.54 2.49; H4 1.01 1.32 3.51; C5 3.06 0.97 2.98; H6 3.34 1.34 3.98; H7 3.81 1.37 2.27; H8 3.15 -0.12 2.98; C9 0.75 -1.60 3.27; H10 1.06 -1.19 4.25; H11 1.69 -1.96 2.80; C12 -0.20 -2.79 3.49; H13 -1.14 -2.48 3.98; H14 -0.48 -3.26 2.54; H15 0.26 -3.57 4.12; C16 -1.60 0.94 3.12; H17 -2.50 0.82 2.49; H18 -1.84 0.34 4.02; C19 -1.44 2.42 3.49; H20 -0.66 2.57 4.26; H21 -1.14 3.03 2.62; H22 -2.37 2.84 3.89; Cu23 -6.39 -3.60 1.31; Cl24 -3.51 -1.86 2.20; Al(s) 0.62 -1.41 -0.04; Al(s) 1.55 1.45 0.38; Al(s) -1.30 0.49 -0.08; Cu(s) -6.34 -3.47 -1.07; Al(s) -5.23 -1.48 0.38; Al(s) -4.33 -4.58 0.12; Al(s) -8.35 -2.47 0.22; Al(s) -7.39 -5.56 0.18; Al(s) -2.48 -2.58 0.11"}}, "notes": ["Past the top further bonds part, to give Al(C2H5)2Cl* + Cu* + C2H5*, so the path doesn't end at the equation's products, and any backward rate follows only from detailed balance."], "doubts": ["Some of these results are doubtful; see the notes after them."], "notes_on_the_results": {"doubts": ["Cu* moves distant atoms of the slab by up to 0.63 Å, so its energy may include a change of the face itself."]}, "run_times": ["a search for a fragment's poses with the learned potential PET-MAD (110 atoms): 2,764 s on 16 vCPUs (AMD EPYC).", "a search for a step's saddles with the learned potential PET-MAD (112 atoms): 2,198 s on 16 vCPUs (AMD EPYC).", "rev-vdW-DF2 search for a saddle and its ends in our DFT code, with the learned potential PET-MAD choosing the steps, 2 runs (112 atoms): 418 to 889 s each on 32 vCPUs (AMD EPYC).", "rev-vdW-DF2 relaxation of a slab in our DFT code (88 atoms): 45 s on 16 vCPUs (AMD EPYC).", "rev-vdW-DF2 single point on a slab in our DFT code, with a search for lower electronic states, 3 runs (88 to 112 atoms): 29 to 332 s each on 16 vCPUs (AMD EPYC).", "r²SCAN+rVV10 single point on a slab in our DFT code, with a search for lower electronic states, 2 runs (88 to 112 atoms): 112 to 209 s each on 16 vCPUs (AMD EPYC).", "optB88-vdW single point on a slab in our DFT code, with a search for lower electronic states, 2 runs (88 to 112 atoms): 32 to 91 s each on 16 vCPUs (AMD EPYC).", "RPBE single point on a slab in our DFT code, with a search for lower electronic states, 2 runs (88 to 112 atoms): 34 to 62 s each on 16 vCPUs (AMD EPYC).", "searches for saddles and their ends with a learned potential, and not DFT (112 atoms): 27 s on one shared H100.", "rev-vdW-DF2 force constants of an adsorbate by finite differences in our DFT code, 4 runs (112 atoms): 1,239 to 1,371 s each on 16 vCPUs (AMD EPYC)."]}